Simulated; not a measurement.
{"series": "Loss of F from MF2Cl2 as a radical, in the gas", "what_changes": "the central atom, M", "about": "These values are gathered from the members' own records, and the series may have further members that aren't given here. A pair of members is compared in the methods that have both. The methods disagree on it if two put it in opposite orders, each by more than any stated margin, and it's otherwise too close to tell if one is within that margin. Signs are counted likewise. A percentage is null where the mean size is within the margin. Agreement between methods doesn't show that they're right.", "quantities": [{"quantity": "the reaction's enthalpy at 298 K, in kJ/mol", "methods_and_checks": [{"for": ["TiF2Cl2", "ZrF2Cl2", "HfF2Cl2"], "about": "Single points, in Gaussian bases, on PBE0-D3(BJ) structures, with shared vibrational and spin–orbit terms. CCSD(T) is in a triple-zeta basis, with MP2's correction to quadruple zeta. A member may never have been made. The check that follows covers only the members that are marked as within it. On 30 measured transition metals' bond enthalpies (nearly all to F, Cl or methyl, and none of them to Zr or Hf), ωB97M-V is off by a mean of 18 kJ/mol (4.8%), and passes the marks that were set beforehand."}, {"for": ["CF2Cl2", "SiF2Cl2", "GeF2Cl2", "SnF2Cl2"], "about": "Single points, in Gaussian bases, on PBE0-D3(BJ) structures, with shared vibrational and spin–orbit terms. CCSD(T) is in a triple-zeta basis, with MP2's correction to quadruple zeta. A member may never have been made. The check that follows covers only the members that are marked as within it. On 36 measured main-group bond enthalpies (nearly all to H, halogens or alkyls, and none of them to Ga or In), ωB97M-V is off by a mean of 10 kJ/mol (3.1%), and passes the marks that were set beforehand."}], "members": [{"member": "TiF2Cl2", "note": "It's within the check.", "ωB97M-V": 517.3, "PBE0-D3(BJ)": 522.1, "r²SCAN-D4": 565.6, "ωB97M(2)": 534.2, "CCSD(T)": 533.6}, {"member": "ZrF2Cl2", "ωB97M-V": 635.8, "PBE0-D3(BJ)": 624.5, "r²SCAN-D4": 639.3, "ωB97M(2)": 634.0, "CCSD(T)": 633.8}, {"member": "HfF2Cl2", "ωB97M-V": 660.5, "PBE0-D3(BJ)": 646.1, "r²SCAN-D4": 660.5, "ωB97M(2)": 657.3, "CCSD(T)": 668.7}, {"member": "CF2Cl2", "note": "It's within the check.", "ωB97M-V": 481.3, "PBE0-D3(BJ)": 460.7, "r²SCAN-D4": 462.3, "ωB97M(2)": 477.2, "CCSD(T)": 475.2}, {"member": "SiF2Cl2", "note": "It's within the check.", "ωB97M-V": 658.1, "PBE0-D3(BJ)": 629.2, "r²SCAN-D4": 639.2, "ωB97M(2)": 655.3, "CCSD(T)": 661.2}, {"member": "GeF2Cl2", "note": "It's within the check.", "ωB97M-V": 500.1, "PBE0-D3(BJ)": 487.0, "r²SCAN-D4": 494.8, "ωB97M(2)": 509.4, "CCSD(T)": 513.0}, {"member": "SnF2Cl2", "note": "It's within the check.", "ωB97M-V": 449.5, "PBE0-D3(BJ)": 433.7, "r²SCAN-D4": 443.1, "ωB97M(2)": 454.4, "CCSD(T)": 453.5}], "agreement": {"margin": 4.0, "all methods": {"on_each_member's_sign": {"agree": 7, "disagree": 0}, "on_each_pair's_order": {"agree": 19, "disagree": 0, "too_close_to_tell": 2}}, "PBE0-D3(BJ) against ωB97M-V": {"on_each_member's_sign": {"agree": 7, "disagree": 0}, "on_each_pair's_order": {"agree": 20, "disagree": 0, "too_close_to_tell": 1}, "mean_difference": -14.2, "mean_absolute_difference_as_percent_of_the_mean_size": 2.8, "mean_absolute_difference_in_changes_between_members_as_percent_of_their_mean_size": 10.9}, "r²SCAN-D4 against ωB97M-V": {"on_each_member's_sign": {"agree": 7, "disagree": 0}, "on_each_pair's_order": {"agree": 19, "disagree": 0, "too_close_to_tell": 2}, "mean_difference": 0.314, "mean_absolute_difference_as_percent_of_the_mean_size": 2.6, "mean_absolute_difference_in_changes_between_members_as_percent_of_their_mean_size": 22.6}, "ωB97M(2) against ωB97M-V": {"on_each_member's_sign": {"agree": 7, "disagree": 0}, "on_each_pair's_order": {"agree": 20, "disagree": 0, "too_close_to_tell": 1}, "mean_difference": 2.74, "mean_absolute_difference_as_percent_of_the_mean_size": 1.1, "mean_absolute_difference_in_changes_between_members_as_percent_of_their_mean_size": 8.5}, "CCSD(T) against ωB97M-V": {"on_each_member's_sign": {"agree": 7, "disagree": 0}, "on_each_pair's_order": {"agree": 20, "disagree": 0, "too_close_to_tell": 1}, "mean_difference": 5.2, "mean_absolute_difference_as_percent_of_the_mean_size": 1.3, "mean_absolute_difference_in_changes_between_members_as_percent_of_their_mean_size": 9.1}}}, {"quantity": "the length of the bond that breaks, in Å", "methods_and_checks": ["Relaxed in PBE0-D3(BJ), in the DFT code. On 33 measured gas-phase bond lengths, PBE0-D3(BJ) is off by a mean of 0.009 Å (0.5%), and passes the marks that were set beforehand."], "members": [{"member": "TiF2Cl2", "PBE0-D3(BJ)": 1.734}, {"member": "ZrF2Cl2", "PBE0-D3(BJ)": 1.878}, {"member": "HfF2Cl2", "PBE0-D3(BJ)": 1.876}, {"member": "CF2Cl2", "PBE0-D3(BJ)": 1.327}, {"member": "SiF2Cl2", "PBE0-D3(BJ)": 1.57}, {"member": "GeF2Cl2", "PBE0-D3(BJ)": 1.7}, {"member": "SnF2Cl2", "PBE0-D3(BJ)": 1.889}]}]}